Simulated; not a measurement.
{"formula": "Ba2Mg3Sn4", "space_group": "C2/m", "property": "band gap", "method": {"name": "HSE06, without phonons or spin–orbit coupling", "program": "dft", "known_error": "In our tests HSE06 closed several narrow gaps, of up to 0.3 eV, and an optical one of 0.75 eV. A zero can also be false where the real crystal has a lower symmetry."}, "structure": {"cell": {"a": 13.336, "b": 4.894, "c": 16.937, "beta": 94.18}, "sites": [["Ba", "4i", 0.056, 0, 0.3691], ["Ba", "4i", 0.1517, 0, 0.0968], ["Mg", "4i", 0.1106, 0, 0.8457], ["Mg", "4i", 0.2206, 0, 0.5701], ["Mg", "4i", 0.3297, 0, 0.3024], ["Sn", "4i", 0.2769, 0, 0.744], ["Sn", "4i", 0.3918, 0, 0.4724], ["Sn", "4i", 0.4176, 0, 0.0513], ["Sn", "4i", 0.492, 0, 0.7855]], "relaxed_in": "r²SCAN", "starting_structure": "a guess, made by putting other elements into another crystal's structure, and relaxing or resizing it with learned potentials"}, "values": {"band_gap_eV": 0.0, "band_gap_with_spin_orbit_eV": null}, "ground_state": {"method": "r²SCAN", "program": "dft", "energy_above_hull_meV_per_atom": 15, "band_gap_eV": 0.0, "band_gap_with_spin_orbit_eV": 0.0, "magnetic_order": "none"}, "notes_on_the_results": {"notes": ["HSE06 with spin–orbit coupling wasn't run, since so plain a metal would have no gap with it either."]}, "run_times": {"this_property": ["HSE06 single point with band energies (18 atoms, 36 k-points, bands at 7 k-points): 38 s on 32 vCPUs (AMD EPYC)."]}}